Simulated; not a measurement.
{"formula": "SrCo2Al5", "space_group": "Immm", "property": "magnetic ground state among collinear orders", "method": {"name": "r²SCAN", "program": "dft", "known_error": "On metals of V to Ni other than oxides and halides in our tests, it told rightly whether a magnet has a net moment or is an antiferromagnet in 82 of 96, made strong magnets' net moments 14% too large on average, and gave moments to 13 of 22 that have no magnetic order. Its competing phases and elements may have used any of our builds. Put on one zero, their energies agreed within 0.13 meV per atom in nine of ten, but about one magnetic run in fifty ended in another state."}, "notes": ["The moments are spins alone, and a site's is that within a sphere whose radius is about 0.4 of its atom's shortest bond.", "r²SCAN puts the magnetic metals Cr, Fe and Co too low in energy beside many of their compounds, so one that has been made can seem unstable, most of all where that element is among its competing phases.", "Plain r²SCAN's moments in the antiferromagnetic metals that we tested were about right where the measured ones are large, but 1 to 2 μB too high where those are about 2 μB or less. Plain r²SCAN also gives moments, small or large, to many metals that have no magnetic order."], "caution": "Some of these results are doubtful; see the notes after them.", "structure": {"cell": {"a": 4.004, "b": 7.041, "c": 9.925}, "sites": [["Sr", "2a", 0, 0, 0], ["Co", "4j", 0.5, 0, 0.2729], ["Al", "2d", 0.5, 0, 0.5], ["Al", "8l", 0, 0.188, 0.3306]], "relaxed_in": "r²SCAN", "starting_structure": "a calculated one from the Alexandria database"}, "values": {"magnetic_order": "antiferromagnetic", "kind_of_order_is_decided_in_this_method": false, "net_moment_μB_per_formula_unit": 0.0, "site_moments_μB": {"Co": [0.47, -0.47]}}, "ground_state": {"method": "r²SCAN", "program": "dft", "energy_above_hull_meV_per_atom": 99}, "notes_on_the_results": {"notes": ["The magnetic order is undecided, since the lowest states are too close to rank with confidence. The values are for one of them. Spins are parallel out to 4.00 Å, and opposed in all of the Co–Co pairs at 4.08 Å and in none at 4.51 Å. The spins form alternating (010) layers, 3.5 Å apart. Only some starts reach its moments, and DFT often gives such a metal moments that the real one lacks, so this one's may not be real.", "This is the lowest state found from 13 collinear starts. With the two compared states relaxed and with the full k-points, this state lies 0.4 meV per Co below the state without moments."]}}